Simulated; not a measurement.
{"material": "perovskite BaZrO₃ with 2 N for O and 1 O vacancy in 8 formula units, in the lowest arrangement found, stress-free", "wanted": "its permittivity, soft modes and gap, as a capacitor's dielectric", "series": ["perovskite BaMO₃ with 2 N for O and 1 O vacancy in 8 formula units, in the lowest arrangement found, stress-free: M changes", "perovskite AZrO₃ with 2 N for O and 1 O vacancy in 8 formula units, in the lowest arrangement found, stress-free: A changes"], "method": "Plane-wave PAW DFT in VASP 6.6.1 (a patched build, r10), at 0 K and without spin, in a neutral periodic cell, Ba₈Zr₈O₂₁N₂. It has a cutoff of 600 eV, mostly the GW potentials, a correction for Pulay stress, and 8 k-points, moved a quarter of a step off Γ. The learned potential PET-MAD relaxed all 43 distinct arrangements of the added and missing atoms. It then searched for distortions from 217 shaken starts, and PBEsol relaxed its lowest 5 minima and went on from the lowest. The arrangements had two searches, of which the second and longer favoured symmetric ones, and replaced the first only if PBEsol put it 3 meV per formula unit lower. Each functional relaxed the atoms and the lattice itself, and went on downhill wherever a vibration at Γ was unstable, alone or with a strain, whose stiffness was taken from the learned potential. So only distortions with this cell's period were tried. Force constants are by central differences: along all 114 directions in PBEsol, and along the soft and polar ones (26 in r²SCAN+rVV10 and 28 in the LDA) in the others, with PBEsol's between the rest. Optical permittivities and Born charges are by perturbation theory, which VASP doesn't have for meta-GGAs. So each permittivity that is labelled r²SCAN+rVV10 has that functional's structure and forces, but PBEsol's optical part and Born charges on that structure. For fields of 1 MV/cm, the atoms are relaxed at fixed strain under the field's forces on their zero-field Born charges, with the symmetry that the field leaves. Gaps are on a finer mesh through Γ. A hybrid's is for the r²SCAN+rVV10 structure, as PBEsol's gap there plus the hybrid's change from it on a coarse mesh. The dielectric-dependent hybrid is PBE0 with its share of exact exchange set to 1 over PBEsol's mean optical permittivity there.", "definitions": "Permittivities are relative and at fixed strain, for one domain with classical ions at 0 K, and have no part from moving walls, hopping defects or carriers. a, b and c are the conventional axes of the ideal perovskite structure, as this cell deforms them. Where it shears them, values along a, b and c are along the three perpendicular directions that lie nearest to them. A mean is a third of the trace. A numerical range is for every force constant being 0.1 eV/Å² stiffer or softer, and a permittivity is given as over a value where a direction that carries a dipole is too flat to resolve. The permittivity between two fields is the change in electric displacement over the change in field, each applied to the relaxed cell. An axis's soft mode is the lowest transverse vibration that gives at least a tenth of the ions' permittivity along it, or else the one that gives most. Where several give about a tenth, a slight change in the forces can change which that is. A negative frequency is an imaginary one. A polar distortion is one that allows a polarisation which the ions on their ideal sites wouldn't, and may be only a dopant's off-centring. Shifts are from the nearest ideal sites, less the anions' mean shift. Their polarisation has no part from the electrons, and includes that of the atoms that move around a dopant or vacancy, which isn't ferroelectricity. Space groups hold within 0.012 Å, and coordinations are Hoppe's effective ones. A cell's framework is the bonds of the cations on Zr's sites, up to 1.3 times each one's mean length. The cell counts as its phase while it keeps most of the ideal framework's bonds, gains few others, and keeps roughly its shape, so it may be tilted, distorted, or rebuilt around a dopant.", "known_errors": ["Against measurements, where the first method is judged by marks that were set beforehand. In these checks alone, a cell with any polar distortion counts as having a 1/ε of 0, since none of the measured crystals is ferroelectric.", "1/ε of zirconates, hafnates, scandates and like perovskites at room temperature, in r²SCAN+rVV10, PBEsol and the LDA: 22 values are off by a mean 10%, 13% and 11%, or with signs −2.5%, −8% and −2.3% (mark 20%). That passes.", "1/ε between undoped oxides or their axes, in r²SCAN+rVV10, PBEsol and the LDA: 20 changes are off by 23%, 24% and 26% of their mean size (mark 50%); the sign is right in 20, 20 and 20 of 20 (mark 80%). That passes. Scored again afterwards, with each polar cell's own permittivity: 20 changes are off by 24%, 26% and 26% of their mean size; the sign is right in 20, 19 and 20 of 20.", "1/ε with doping or alloying, in rutile, perovskites and MgO, where Al in rutile has only a sign, in r²SCAN+rVV10, PBEsol and the LDA: 7 changes are off by 132%, 122% and 136% of their mean size (mark 50%); the sign is right in 8, 5 and 7 of 10 (mark 80%). That misses. Scored again afterwards, with each polar cell's own permittivity: 7 changes are off by 62%, 72% and 63% of their mean size; the sign is right in 8, 6 and 7 of 10.", "The permittivity in a field has no check against measurements for such oxides.", "Undoped oxides' soft modes at room temperature, in r²SCAN+rVV10, PBEsol and the LDA: 11 values are off by a mean 17%, 27% and 15%, or with signs −14%, −27% and −9% (mark 15%). That misses.", "Undoped oxides' lattice constants at room temperature, in r²SCAN+rVV10, PBEsol and the LDA: 12 values are off by a mean 0.2%, 0.3% and 1.2%, or with signs −0.2%, −0.3% and −1.2% (mark 0.5%). That passes.", "Undoped oxides' optical permittivity, which for the first method is PBEsol's on its structure, in r²SCAN+rVV10, PBEsol and the LDA: 7 values are off by a mean 15%, 16% and 15%, or with signs 15%, 16% and 15% (mark 10%). That misses.", "Undoped oxides' gaps, mostly optical ones, in HSE06, the dielectric-dependent hybrid, r²SCAN+rVV10, PBEsol and the LDA: 18 values are off by a mean 8%, 6%, 29%, 42% and 40%, or with signs −2.6%, 3.0%, −29%, −42% and −40% (mark 10%); 11 changes are off by 38%, 20%, 38%, 48% and 43% of their mean size (mark 50%); the sign is right in 10, 11, 10, 9 and 10 of 11 (mark 80%). That passes.", "A ferroelectric cell's permittivity is that of one frozen domain. So a dopant or strain that makes it more polar can lower it here, and yet raise it at room temperature, by bringing the Curie point nearer. No such permittivity has a check against measurements.", "A finer k-mesh moved a soft mode's force constant by up to 0.1 eV/Å² in rutile, anatase and SrTiO₃, which is about 3% of a permittivity of 100, and 30% of one of 1,000. Equivalent axes can differ by as much. Four cases were repeated whole on finer meshes, which moved their gaps by under 1%.", "In the first 63 repeats in Quantum ESPRESSO, with other potentials, PBEsol's 1/ε differed by a median 3%. Soft crystals differed more: KTaO₃'s permittivity was about 330 here and 2,500 there, and BaO's 109 and 75.", "A doped cell is one arrangement, and not an average over them. So the arrangement, and the cell's shape, can decide the sign of a change, and of a trend with the share.", "The learned potential slightly favours polar forms. Of the first 135 cells that were searched again from another seed, two ended lower, by 1 and 4 meV per formula unit. "], "doubts": ["Some of these results are doubtful; see the notes after them."], "static_permittivity_along_a_b_c": {"r²SCAN+rVV10": [39.9, 39.8, 39.6], "LDA": [41.0, 43.0, 41.4]}, "mean_static_permittivity": {"r²SCAN+rVV10": 39.8, "LDA": 41.8}, "principal_static_permittivities": {"r²SCAN+rVV10": [38.9, 39.6, 40.9], "LDA": [40.7, 41.4, 43.4]}, "optical_permittivity_along_a_b_c": {"LDA": [5.3, 5.23, 5.07]}, "soft_mode_along_a_b_c_per_cm": {"r²SCAN+rVV10": [209, 103, 131], "LDA": [128, 102, 116]}, "its_share_of_the_ions'_permittivity": {"r²SCAN+rVV10": [0.19, 0.33, 0.17], "LDA": [0.12, 0.3, 0.12]}, "gap_eV": {"r²SCAN+rVV10": 2.35, "LDA": 2.08, "HSE06": 3.18, "dielectric-dependent hybrid": 3.49}, "dielectric-dependent_hybrid's_share_of_exact_exchange": 0.193, "space_group": {"r²SCAN+rVV10": "Pm, whose arrangement is itself polar", "PBEsol": "Pm, whose arrangement is itself polar", "LDA": "P1, with a polar distortion"}, "a_b_c_A": {"r²SCAN+rVV10": [4.196, 4.214, 4.194], "LDA": [4.152, 4.165, 4.143]}, "angles_deg": {"r²SCAN+rVV10": [90.0, 90.0, 90.1], "LDA": [90.0, 90.0, 90.1]}, "volume_per_formula_unit_A3": {"r²SCAN+rVV10": 74.16, "LDA": 71.65}, "mean_polar_shift_of_Zr_along_a_b_c_A": {"r²SCAN+rVV10": [-0.013, 0.006, 0.0], "LDA": [-0.011, 0.008, 0.005]}, "polarisation_of_the_ions'_shifts_by_formal_charges_uC_per_cm2": {"r²SCAN+rVV10": 1.9, "LDA": 2.4}, "mean_angle_at_the_anions_that_join_octahedra_deg": {"r²SCAN+rVV10": 173.3, "LDA": 170.3}, "saddles_that_it_left": {"LDA": ["Pm, with a vibration of 36i per cm, for a gain of 0.79 meV per formula unit"]}, "what_explains_them_in_r²SCAN+rVV10": {"by_element": {"Ba": {"mean_bond_A": 2.954, "shortest_bond_A": 2.758, "coordination": 11.2, "largest_shift_A": 0.07}, "Zr": {"mean_bond_A": 2.096, "shortest_bond_A": 1.938, "coordination": 5.7, "largest_shift_A": 0.15}, "O": {"largest_shift_A": 0.32}, "N": {"largest_shift_A": 0.24}}, "framework's_bonds": {"ideal": 46, "lost": 0, "new": 0}, "cations_on_the_sites_beside_each_anion_vacancy": ["Zr Zr"], "valence_edge": {"over_the_mean_potential_at_the_oxygen_cores_eV": 122.65, "elements'_shares": {"N": 0.49, "O": 0.39, "Zr": 0.08}}, "conduction_edge": {"over_the_mean_potential_at_the_oxygen_cores_eV": 125.0, "elements'_shares": {"Zr": 0.44, "O": 0.27, "Ba": 0.18, "N": 0.1}}}, "changes": {"from": "perovskite BaZrO₃, stress-free", "1000 over the mean static permittivity": {"r²SCAN+rVV10": 4.5, "LDA": 3.4, "methods_agree_on_the_sign": "yes"}, "the permittivity between fields of ±1 MV/cm along the most polarisable axis": {"r²SCAN+rVV10": -9.0, "LDA": -8.4, "methods_agree_on_the_sign": "yes"}, "the gap, in eV": {"r²SCAN+rVV10": -1.39, "LDA": -1.2, "HSE06": -1.57, "dielectric-dependent hybrid": -1.58, "methods_agree_on_the_sign": "yes"}}, "r²SCAN+rVV10_structure": {"cell_A": [[8.393, -0.004, 0.0], [-0.004, 8.428, 0.0], [0.0, 0.0, 8.387]], "fractional_positions": {"Ba": "0.0050 0.0026 0.9958; 0.0050 0.0026 0.5042; 0.0048 0.4986 0.9963; 0.0048 0.4986 0.5037; 0.4934 0.0035 0.9974; 0.4934 0.0035 0.5026; 0.4939 0.4972 0.9968; 0.4939 0.4972 0.5032", "Zr": "0.2404 0.2452 0.2500; 0.2504 0.2514 0.7500; 0.2510 0.7533 0.2500; 0.2499 0.7491 0.7500; 0.7520 0.2679 0.2500; 0.7487 0.2483 0.7500; 0.7502 0.7330 0.2500; 0.7498 0.7552 0.7500", "O": "0.2557 0.2538 0.9981; 0.2524 0.9958 0.2500; 0.2557 0.2538 0.5019; 0.0002 0.2531 0.7500; 0.2512 0.0000 0.7500; 0.2503 0.7455 0.9996; 0.9984 0.7667 0.2500; 0.2581 0.4999 0.2500; 0.2503 0.7455 0.5004; 0.0000 0.7470 0.7500; 0.2480 0.5002 0.7500; 0.7441 0.2328 0.0000; 0.5067 0.2125 0.2500; 0.7441 0.2328 0.5000; 0.4995 0.2563 0.7500; 0.7492 0.0013 0.7500; 0.7511 0.7757 0.0032; 0.5044 0.7735 0.2500; 0.7511 0.7757 0.4968; 0.5002 0.7443 0.7500; 0.7520 0.5021 0.7500", "N": "0.9956 0.2216 0.2500; 0.7454 0.5031 0.2500"}}, "notes_on_the_results": {"doubts": ["In PBEsol a vibration that carries a dipole is so soft that the static permittivity along c (the most polarisable axis in PBEsol) is uncertain by more than 20%.", "The cell has a polar distortion in the LDA but not in r²SCAN+rVV10 and PBEsol, so their static permittivities may lie on opposite sides of a polar instability.", "In the LDA the cell is polar, so its permittivity may be a frozen ferroelectric's, and far from that at room temperature.", "In PBEsol a vibration is so flat that the space group, and the directions of any tilts or polarisation, aren't settled."]}, "run_times": ["a search with the learned potential PET-MAD (39 atoms): 273 s on 16 vCPUs (AMD EPYC).", "a search with the learned potential PET-MAD (39 atoms): 325 s on 32 vCPUs (AMD EPYC).", "PBEsol relaxation in VASP, 6 runs (39 atoms): 323 to 545 s each on 32 vCPUs (AMD EPYC).", "PBEsol forces on displaced atoms in VASP, 8 runs (39 atoms): 1,290 to 2,625 s each on 32 vCPUs (AMD EPYC, Intel Xeon).", "r²SCAN+rVV10 relaxation in VASP, 2 runs (39 atoms): 1,020 to 1,715 s each on 32 vCPUs (AMD EPYC, Intel Xeon).", "PBEsol permittivity and Born charges by perturbation theory in VASP, 2 runs (39 atoms): 2,096 to 2,872 s each on 32 vCPUs (AMD EPYC).", "r²SCAN+rVV10 forces on displaced atoms in VASP, 7 runs (39 atoms): 1,095 to 2,725 s each on 32 vCPUs (AMD EPYC).", "r²SCAN+rVV10 relaxation under constant forces in VASP (39 atoms): 1,282 s on 32 vCPUs (AMD EPYC).", "r²SCAN+rVV10 levels on a fine mesh in VASP (39 atoms): 996 s on 32 vCPUs (AMD EPYC).", "PBEsol relaxation under constant forces in VASP (39 atoms): 1,179 s on 32 vCPUs (AMD EPYC).", "PBEsol levels on a fine mesh in VASP, 2 runs (39 atoms): 486 to 537 s each on 32 vCPUs (AMD EPYC).", "LDA relaxation in VASP, 2 runs (39 atoms): 470 to 899 s each on 32 vCPUs (AMD EPYC, Intel Xeon).", "LDA forces on displaced atoms in VASP, 9 runs (39 atoms): 269 to 1,787 s each on 32 vCPUs (AMD EPYC, Intel Xeon).", "LDA permittivity and Born charges by perturbation theory in VASP (39 atoms): 1,523 s on 32 vCPUs (Intel Xeon).", "LDA relaxation under constant forces in VASP, 2 runs (39 atoms): 505 to 751 s each on 32 vCPUs (AMD EPYC).", "LDA levels on a fine mesh in VASP (39 atoms): 513 s on 32 vCPUs (AMD EPYC).", "HSE06 single point in VASP (39 atoms): 944 s on 32 vCPUs (Intel Xeon).", "dielectric-dependent hybrid single point in VASP (39 atoms): 879 s on 32 vCPUs (Intel Xeon)."]}